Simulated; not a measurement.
{"formula": "FrCeS2", "space_group": "P6_3/mmc", "property": "electric field gradients and quadrupole couplings", "method": {"name": "r²SCAN+rVV10", "program": "dft", "known_error": "In our tests on 74 crystals, none a known magnet or with a U, 83 quadrupole couplings lay typically 10% from the measured ones, but small ones can be far off, and in four salts with nearly degenerate d orbitals Fe's Mössbauer splittings were mostly 1.6 to 3 times too large."}, "notes": ["The gradients are for atoms at rest. Vzz is the tensor's principal value of largest size. A coupling is the size of eQVzz/h, for the isotope's tabulated quadrupole moment Q (Stone, IAEA, INDC(NDS)-0833, 2021).", "Spin–orbit coupling is left out, which can move the gradients at and beside Ce. In our tests it moved some heavy elements' by next to nothing, and Bi's in Bi₂Se₃ by over half.", "We haven't compared a gradient at Fr with measurement, so the known error doesn't cover it.", "The gradients are those of the magnetic state, whose order, uneven filling of the orbitals or slight distortion can give a site a gradient or an asymmetry that the structure's symmetry forbids. Where it makes a site's atoms differ, the largest is given. An NQR line leaves out the hyperfine field of that order, which would split it.", "The remaining notes are on the crystal's structure and ground state.", "Nearly all the compounds of Fr from which the hull is built are copies of like elements' compounds, so a missing competing phase is likelier than usual.", "r²SCAN leaves the 4f electron of trivalent Ce at the Fermi level, which can make an insulator a metal. A partly filled 4f shell has several states in r²SCAN, and a calculation can end in one that is up to 0.1 eV per atom above the lowest.", "Beside the open 4f shell of trivalent Ce, Eu or Yb, the gap in r²SCAN+rVV10 usually opens at the 4f levels, and was 4 to 8 times too narrow in our tests on five oxides.", "r²SCAN+rVV10 can choose the wrong magnetic order, or give one to a crystal that really has none."], "caution": "The crystal's structure or ground state is in some doubt; see the notes after the results.", "values": {"sites": {"Fr": {"Vzz_1e21_V_per_m2": -38.7, "asymmetry": 0.0}, "Ce": {"Vzz_1e21_V_per_m2": null}, "S": {"Vzz_1e21_V_per_m2": 0.3, "asymmetry": 0.0, "Vzz_axis": "along c", "isotope": "33S", "quadrupole_coupling_size_MHz": 0.51, "highest_NQR_line_MHz": 0.255}}}, "structure": {"cell": {"a": 4.269, "c": 16.335}, "sites": [["Fr", "2c", "1/3", "2/3", 0.25], ["Ce", "2a", 0, 0, 0], ["S", "4f", "1/3", "2/3", 0.5917]], "relaxed_in": "r²SCAN+rVV10", "starting_structure": "a guess, made by putting other elements into another crystal's structure, with its cell estimated from like compounds, by learned potentials and a fit to DFT's volumes"}, "ground_state": {"method": "r²SCAN+rVV10", "program": "dft", "energy_above_hull_meV_per_atom": 0, "magnetic_order": "ferromagnetic", "kind_of_order_is_decided_in_this_method": false}, "notes_on_the_results": {"notes": ["In 10²¹ V/m², Vzz comes out as +5.65 (asymmetry 0.00) at Ce. That isn't given as a value, since the f shell may be partly filled, and this calculation can't be relied on for which of its orbitals are filled.", "By Löwdin's projections, S's p orbital along the axis of Vzz holds 1.66 electrons, and the two across it 1.64 each on average. These counts move charge from anions to cations, so they compare only between sites with like neighbours, and to about 0.03 electron. In our tests an imbalance of under 0.2 electron followed the gradient poorly.", "The remaining notes are on the crystal's structure and ground state.", "The magnetic order is undecided, since the lowest states are too close to rank with confidence.", "The gap depends on the order: in r²SCAN+rVV10 and on the same k-points, another state, with opposed spins and no net moment, has a gap that is 0.08 eV wider."]}, "run_times": {"this_property": ["r²SCAN+rVV10 single point with electric field gradients (8 atoms, 432 k-points, spin-polarised): 42 s on 16 vCPUs (Intel Xeon).", "r²SCAN+rVV10 single point (8 atoms, 432 k-points, spin-polarised): 31 s on 16 vCPUs (Intel Xeon).", "Together these used 19 vCPU-minutes."]}}